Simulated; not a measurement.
{"formula": "SrMg2In3", "space_group": "P6_3/mmc", "property": "optical response and colour of a metal", "method": {"name": "r²SCAN", "program": "dft", "known_error": "In our tests on 21 metals, its reflectance near 633 nm missed the measured one by 4 percentage points in the median, but by 19 to 28 in copper, TiN and AuAl₂, and in an earlier test by 38 in VN."}, "notes": ["The spectrum is that of independent particles, without local fields or spin–orbit coupling. The free electrons' damping isn't calculated, but taken as 0.1 eV. The transitions between bands are smeared by 0.1 eV, and their lifetimes, which would smooth peaks and dips, are left out.", "A reflectance is a flat surface's at normal incidence, and the colour is that of its mirror reflection in daylight. They and ε are means over polarisations. The film is free-standing and has that mean ε, and the sunlight is AM1.5G. The sphere is far smaller than the wavelength, and a value for a range is a mean over photon energy.", "The lowest plasmon is taken as the first energy at which ε₁ rises through zero with an ε₂ under 2, or under 5 if that zero is sharp. The strongest peak of energy loss can lie far higher. Over 8 eV ε₁ often grazes zero, so the plasmon can be many eV wide, and another zero could have counted. Its energy hasn't been tested against measurement."], "caution": "The crystal's structure or ground state is in some doubt; see the notes after the results.", "structure": {"cell": {"a": 5.152, "c": 13.984}, "sites": [["Sr", "2b", 0, 0, 0.25], ["Mg", "4f", "1/3", "2/3", 0.0861], ["In", "2a", 0, 0, 0], ["In", "4f", "1/3", "2/3", 0.6359]], "relaxed_in": "r²SCAN", "starting_structure": "a calculated one from the Alexandria database"}, "values": {"unscreened_plasma_energy_of_free_electrons_eV": 4.26, "least_unscreened_plasma_energy_over_polarisations_eV": 3.19, "polarisation_of_plasmon_and_onset": "across c", "lowest_plasmon_eV": 11.05, "interband_onset_eV": null, "reflectance_percent": {"450 nm": 76, "550 nm": 77, "633 nm": 78, "650 nm": 78}, "permittivity_at_633_nm": {"ε1": -23, "ε2": 20}, "interband_ε2": {"0.5 eV": 101, "0.75 eV": 85, "1 eV": 77, "1.25 eV": 48, "1.5 eV": 36, "2 eV": 18, "3 eV": 6.7, "5 eV": 2.5}, "plasmonic_quality_−ε1/ε2_at_633_nm": 1.2, "colour_CIELAB": {"L*": 90, "a*": 1, "b*": 1, "C*": 1}, "sunlight_absorbed_by_an_opaque_piece_percent": 23, "daylight_through_a_10_nm_film_percent": 22, "width_of_hyperbolic_range_eV": 0.0, "absorption_of_a_small_sphere_in_water_um2_per_um3": {"400 to 700 nm": 12, "700 to 1350 nm": 2.5}, "mean_interband_ε2_from_800_to_2500_nm": 67}, "ground_state": {"method": "r²SCAN", "program": "dft", "energy_above_hull_meV_per_atom": 108, "magnetic_order": "none"}, "notes_on_the_results": {"notes": ["The free electrons' plasma energy is 4.26 eV (4.7 across c and 3.2 along c). The plasmon is given for light polarised across c, where the crystal conducts best. With the transitions between bands, the lowest plasmon lies at 11.05 eV, where that polarisation's ε₁ rises through zero and ε₂, with the free electrons' part, is 0.19.", "For light polarised across c, the ε₂ of the transitions between bands is already over 1 at 0.3 eV, the lowest energy that is looked at, so no onset is given. A clear window, in which it stays under 1 just above the plasmon, is looked for only where the plasmon lies under 5 eV.", "The absorption of a small sphere of it in water has no strong, clear peak between 0.5 and 5 eV, but rises to 182 μm² per μm³ by 5 eV. The sphere's plasmon needs ε₁ near −3.5 and a small ε₂.", "From 0.35 eV to 0.96 eV, ε₁ is negative for one polarisation and positive for another. But to count as hyperbolic it has to be larger in size than ε₂ in both, and no such range is 0.05 eV wide. Within that stretch it comes nearest at 0.63 eV, where ε is −49 + 91i across c and 31 + 98i along c.", "The remaining notes are on the crystal's structure and ground state.", "Started from a learned potential's guess instead, DFT relaxes the crystal into another form, with space group P6_3/mmc and 27.32 Å³ per atom, which is 3 meV per atom lower."]}, "run_times": {"this_property": ["r²SCAN single point with independent-particle optics (12 atoms, 324 k-points, 168 bands, k·p interpolation between the k-points): 2.7 min on 4 vCPUs (Intel Xeon)."]}}